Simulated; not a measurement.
{"series": "Capture at the levels of O_As–Sn_Ga in zinc-blende GaAs", "what_changes": "the charge", "about": "These values are gathered from the members' own records, and the series may have further members that aren't given here. A pair of members is compared in the methods that have both. The methods disagree on it if two put it in opposite orders, each by more than any stated margin, and it's otherwise too close to tell if one is within that margin. Signs are counted likewise. A percentage is null where the mean size is within the margin. Agreement between methods doesn't show that they're right.", "quantities": [{"quantity": "the level above the valence band, in eV", "methods_and_checks": ["DFT, in supercells of 120 to 224 sites, with the screened hybrid HSE06, r²SCAN with 1/ε∞ of exact exchange (DD-r²SCAN), the middle-range hybrid HISS and plain r²SCAN. Each has its own band edges and its own curves, along the line between the two charges' minima. A small v is a vacancy. HSE06's levels passed their lab check, missing 55 measured ones, mostly in Si, Ge and GaN, by 0.13 eV on average (10% of the gap), while HISS's and r²SCAN's failed it. HSE06's differences within a host missed by 0.14 eV, nearly their own mean size, its only three in oxides were about 0.4 eV too shallow, and no gate oxide or silicon nitride was checked."], "members": [{"member": "(+2/+1)", "note": "+1 is never the stable charge. Its own record has further notes.", "DD-r²SCAN": 0.22, "HISS": 0.48, "r²SCAN": 0.02}, {"member": "(+1/0)", "note": "+1 is never the stable charge. It's outside the gap in r²SCAN.", "HSE06": 0.17, "DD-r²SCAN": 0.19, "HISS": 0.33, "r²SCAN": 0.0}]}, {"quantity": "the mean of the two charges' relaxation energies, in eV", "methods_and_checks": ["DFT, in supercells of 120 to 224 sites, with the screened hybrid HSE06, r²SCAN with 1/ε∞ of exact exchange (DD-r²SCAN), the middle-range hybrid HISS and plain r²SCAN. Each has its own band edges and its own curves, along the line between the two charges' minima. A small v is a vacancy. These missed their lab check: 20 in HSE06, mostly in GaN, were too large by 0.17 eV on average (53% of their mean), as an offset and not a factor, though changes within a host were good to 28%."], "members": [{"member": "(+2/+1)", "note": "+1 is never the stable charge. Its own record has further notes. r²SCAN's rests on an extended curve."}, {"member": "(+1/0)", "note": "+1 is never the stable charge. HSE06's, DD-r²SCAN's and r²SCAN's rest on an extended curve."}]}, {"quantity": "the classical barrier to capturing an electron, in eV, where the level is in the gap and the curves give one under 2.5", "methods_and_checks": ["DFT, in supercells of 120 to 224 sites, with the screened hybrid HSE06, r²SCAN with 1/ε∞ of exact exchange (DD-r²SCAN), the middle-range hybrid HISS and plain r²SCAN. Each has its own band edges and its own curves, along the line between the two charges' minima. A small v is a vacancy. These missed their lab check: half of 16 in HSE06 were 0.12 to 2.3 eV where the measured activation energy is under 0.09, so a high one doesn't show that the real capture is slow."], "members": [{"member": "(+2/+1)", "note": "+1 is never the stable charge. Its own record has further notes."}, {"member": "(+1/0)", "note": "+1 is never the stable charge. HSE06's and DD-r²SCAN's rest on an extended curve."}]}, {"quantity": "the classical barrier to capturing a hole, in eV, where the level is in the gap and the curves give one under 2.5", "methods_and_checks": ["DFT, in supercells of 120 to 224 sites, with the screened hybrid HSE06, r²SCAN with 1/ε∞ of exact exchange (DD-r²SCAN), the middle-range hybrid HISS and plain r²SCAN. Each has its own band edges and its own curves, along the line between the two charges' minima. A small v is a vacancy. These missed their lab check: half of 16 in HSE06 were 0.12 to 2.3 eV where the measured activation energy is under 0.09, so a high one doesn't show that the real capture is slow."], "members": [{"member": "(+2/+1)", "note": "+1 is never the stable charge. Its own record has further notes."}, {"member": "(+1/0)", "note": "+1 is never the stable charge. DD-r²SCAN's rests on an extended curve.", "HSE06": 0.02, "DD-r²SCAN": 0.01, "HISS": 0.0}]}]}